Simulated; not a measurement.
{"formula": "La3GaSn6", "space_group": "Cmmm", "property": "orbital make-up of the electronic states", "method": {"name": "r²SCAN, with Löwdin's projections of the states", "program": "our DFT code", "known_error": "In our tests on 61 crystals, our DFT code and VASP agreed within 0.05 eV on a centre and 1 point on a share nine times in ten, but another choice of orbitals often changes a share by 10 to 60% of itself, and typically moves a centre by 0.1 eV, or by 0.3 for an early metal's d and 0.7 for a metal's p."}, "notes": ["Our DFT code projects the states on free atoms' orbitals, made orthogonal by Löwdin's method, and our own script averages over energy, so counts and shares are approximate.", "A shell's centre is the mean energy of the middle 80% of its filled states, over all its element's atoms, and its marks are the means around their 10% and 90% points. Its count includes its share of the bonds, so a formally empty shell has one too.", "Energies are from the Fermi level, and states are counted down to −12 eV, or −17 for La 5d, Ga 4s, Ga 4p, Sn 5s and Sn 5p. A shell may have gaps between its marks, so its centre is a mean and needn't be a level. Weight in a distant band can pull a mark far out, and the centre too.", "Densities of states are of both spins, and are converged to about 5%, except beside narrow peaks and in dips. Those at the Fermi level are averaged over about 0.1 eV, so beside a steep edge they take in its tail.", "The rest of the states lies in shells that aren't named, such as most elements' outer s, or in no orbital, as between the atoms. Most metals' empty p shells aren't projected on, so their neighbours' counts and shares take in part of that weight.", "The d shell of La is wide enough to take in part of the neighbours' states, so its weight in the filled states and at the Fermi level can be too high.", "The f shell of La is empty in the free atom, so its count is mixed in from other states, and its weight in the filled states and at the Fermi level depends much on the projection.", "These states are calculated without spin–orbit coupling, which would split Sn 5p."], "values": {"filled_shells": {"La 5d": {"electrons_per_atom": 2.3, "centre_eV": -2.26, "lower_mark_eV": -6.8, "upper_mark_eV": -0.5}, "La 4f": {"electrons_per_atom": 0.2, "centre_eV": -1.21, "lower_mark_eV": -4.5, "upper_mark_eV": -0.1}, "Ga 4s": {"electrons_per_atom": 1.4, "centre_eV": -5.38, "lower_mark_eV": -7.9, "upper_mark_eV": -1.5}, "Ga 4p": {"electrons_per_atom": 1.7, "centre_eV": -2.73, "lower_mark_eV": -8.1, "upper_mark_eV": -0.8}, "Sn 5s": {"electrons_per_atom": 1.4, "centre_eV": -6.97, "lower_mark_eV": -8.9, "upper_mark_eV": -3.5}, "Sn 5p": {"electrons_per_atom": 2.5, "centre_eV": -2.19, "lower_mark_eV": -6.2, "upper_mark_eV": -0.6}}, "states_at_the_fermi_level_per_eV_per_atom": 0.59, "mean_states_per_eV_per_atom_in_ranges_from_the_fermi_level": {"−1.5 to 0 eV": 0.67, "−0.3 to 0 eV": 0.53, "0 to 0.3 eV": 0.45, "0 to 1.5 eV": 0.51}, "shares_at_the_fermi_level_percent": {"Sn 5p": 51, "La 5d": 27, "La 4f": 7, "Sn 5s": 5, "Ga 4s": 4, "Ga 4p": 3, "the rest": 3}, "states_at_the_fermi_level_per_eV_per_atom_of_its_element": {"La 5d": 0.52, "La 4f": 0.14, "Ga 4s": 0.22, "Ga 4p": 0.2, "Sn 5s": 0.047, "Sn 5p": 0.5}}, "structure": {"cell": {"a": 4.528, "b": 27.079, "c": 4.604}, "sites": [["La", "2a", 0, 0, 0], ["La", "4i", 0, 0.181, 0], ["Ga", "2c", 0.5, 0, 0.5], ["Sn", "4i", 0, 0.4096, 0], ["Sn", "4j", 0, 0.0908, 0.5], ["Sn", "4j", 0, 0.285, 0.5]], "relaxed_in": "r²SCAN", "starting_structure": "a calculated one, made by putting other elements into a structure from the Materials Project or the Crystallography Open Database and relaxing it with the learned potential PET-OMat"}, "ground_state": {"method": "r²SCAN", "program": "our DFT code", "energy_above_hull_meV_per_atom": 34, "magnetic_order": "none"}, "notes_on_the_results": {"notes": ["Within 1.5 eV of the Fermi level the density of states, per eV and atom and averaged over about 0.1 eV, is highest (1.00) at −1.20 eV. It stays above half of that from −2.63 to −0.68 eV, which reaches beyond those 1.5 eV. Within 1.5 eV of the Fermi level it is lowest (0.35) at +0.60 eV."]}, "run_times": {"this_property": ["Our DFT code, r²SCAN single point with density of states (10 atoms, 8×8×8 k-mesh, 3,150-point k-mesh for the density of states): 76 s on 16 vCPUs (AMD EPYC)."]}}